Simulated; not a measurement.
{"formula": "La2Rh2In", "space_group": "P4/mbm", "property": "Raman spectrum", "method": {"name": "harmonic modes at Γ, from force constants by perturbation theory in r²SCAN", "program": "The DFT code, with our own scripts for the modes and their symmetries", "known_error": "In our tests on 8 metals, half of 23 measured Raman lines were met within 2.1%, but three were 13 to 15% off."}, "notes": ["The lines' areas aren't calculated.", "The k-points can move a metal's low modes far: in our tests a denser mesh raised one by half in one metal, and made a large imaginary one real in another."], "caution": "Some of these results are doubtful; see the notes after them.", "values": {"lines_allowed_by_symmetry": 8, "strongest_line_cm-1": null, "strongest_line_percent_of_area": null, "strongest_line_efficiency_1e-9_per_cm_per_sr": null, "total_efficiency_1e-9_per_cm_per_sr": null, "lines": [{"frequency_cm-1": 50, "symmetry": "B1g", "kinetic_energy_and_motion": "Rh 99%"}, {"frequency_cm-1": 59, "symmetry": "Eg", "kinetic_energy_and_motion": "Rh 87%"}, {"frequency_cm-1": 61, "symmetry": "A1g", "kinetic_energy_and_motion": "Rh 50%, La 50%"}, {"frequency_cm-1": 81, "symmetry": "B1g", "kinetic_energy_and_motion": "La 99%"}, {"frequency_cm-1": 84, "symmetry": "Eg", "kinetic_energy_and_motion": "La 87%"}, {"frequency_cm-1": 91, "symmetry": "B2g", "kinetic_energy_and_motion": "Rh 99%"}, {"frequency_cm-1": 118, "symmetry": "A1g", "kinetic_energy_and_motion": "La 50%, Rh 50%"}, {"frequency_cm-1": 146, "symmetry": "B2g", "kinetic_energy_and_motion": "La 99%"}], "optical_modes_by_where_symmetry_allows_them": {"Raman": "2A1g + 2B1g + 2B2g + 2Eg", "infrared": "2A2u + 5Eu", "neither Raman nor infrared": "A1u + 2A2g + 2B1u"}}, "structure": {"cell": {"a": 7.676, "c": 3.969}, "sites": [["La", "4g", 0.1703, 0.6703, 0], ["Rh", "4h", 0.3639, 0.8639, 0.5], ["In", "2b", 0, 0, 0.5]], "relaxed_in": "r²SCAN", "starting_structure": "a calculated one from the Materials Project"}, "ground_state": {"method": "r²SCAN", "program": "dft", "energy_above_hull_meV_per_atom": 37, "magnetic_order": "none"}, "notes_on_the_results": {"notes": ["In r²SCAN the crystal has no gap, so any laser would be in resonance.", "A separate calculation of its harmonic spectrum, by frozen waves, found no imaginary mode at its own wavevectors."]}, "run_times": {"this_property": ["r²SCAN DFPT Γ-point phonons with their ground state (10 atoms, 400 k-points): 13 min on 16 vCPUs (AMD EPYC)."]}}